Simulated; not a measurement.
{"formula": "Ba2AlAsSe5", "space_group": "Pnma", "property": "electric field gradients and quadrupole couplings", "method": {"name": "r²SCAN+rVV10", "program": "dft", "known_error": "In our tests on 74 crystals, 83 quadrupole couplings of various elements lay typically 10% from the measured ones, and within 25% four times in five, though small ones can be far off."}, "notes": ["The gradients are for atoms at rest. Vzz is the tensor's principal value of largest size. A coupling is the size of eQVzz/h, for the isotope's tabulated quadrupole moment Q (Stone, IAEA, INDC(NDS)-0833, 2021). A site's number counts its element's sites in the structure's order.", "The remaining notes are on the crystal's structure and ground state.", "The gap in r²SCAN+rVV10 is typically 20 to 30% too narrow, by our tests."], "caution": "Some of these results are doubtful; see the notes after them.", "structure": {"cell": {"a": 12.698, "b": 8.993, "c": 9.229}, "sites": [["Ba", "8d", 0.174, 0.0064, 0.1322], ["Al", "4c", 0.4029, 0.25, 0.3334], ["As", "4c", 0.4614, 0.25, -0.0039], ["Se", "4c", 0.0097, 0.25, 0.9606], ["Se", "4c", 0.2237, 0.25, 0.3977], ["Se", "4c", 0.2871, 0.25, 0.8966], ["Se", "8d", 0.0578, 0.5458, 0.6731]], "relaxed_in": "r²SCAN+rVV10", "starting_structure": "a guess, made by putting other elements into another crystal's structure, and relaxing or resizing it with learned potentials"}, "values": {"sites": {"Ba": {"Vzz_1e21_V_per_m2": -1.74, "asymmetry": 0.9, "isotope": "137Ba", "quadrupole_coupling_size_MHz": 9.96, "highest_NQR_line_MHz": 5.61}, "Al": {"Vzz_1e21_V_per_m2": 1.33, "asymmetry": 0.87, "isotope": "27Al", "quadrupole_coupling_size_MHz": 4.71, "highest_NQR_line_MHz": 1.27}, "As": {"Vzz_1e21_V_per_m2": -13.6, "asymmetry": 0.3, "Vzz_axis": "at 42° to its shortest bond (to Se)", "isotope": "75As", "quadrupole_coupling_size_MHz": 102, "highest_NQR_line_MHz": 52.0}, "Se1": {"Vzz_1e21_V_per_m2": 10.0, "asymmetry": 0.19}, "Se2": {"Vzz_1e21_V_per_m2": 10.5, "asymmetry": 0.05}, "Se3": {"Vzz_1e21_V_per_m2": 36.7, "asymmetry": 0.02}, "Se4": {"Vzz_1e21_V_per_m2": 30.7, "asymmetry": 0.65}}}, "ground_state": {"method": "r²SCAN+rVV10", "program": "dft", "energy_above_hull_meV_per_atom": 0, "magnetic_order": "none"}, "notes_on_the_results": {"notes": ["By Löwdin's projections, As's p orbital along the axis of Vzz holds 1.06 electrons, and the two across it 0.85 each on average. These counts move charge from anions to cations, so they compare only between sites with like neighbours, and to about 0.03 electron. In our tests such counts followed large changes of a gradient, but not always those of about 10%.", "Where the asymmetry is near 1, Vzz's sign and axis say little."]}, "run_times": {"this_property": ["r²SCAN+rVV10 single point with electric field gradients (36 atoms, 36 k-points): 30 s on 16 vCPUs (Intel Xeon).", "r²SCAN+rVV10 single point (36 atoms, 36 k-points): 40 s on 16 vCPUs (AMD EPYC).", "Together these used 19 vCPU-minutes."]}}